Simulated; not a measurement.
{"formula": "Ti3Ga", "space_group": "I4/mmm", "property": "optical response and colour of a metal", "method": {"name": "r²SCAN", "program": "dft", "known_error": "In our tests on 21 metals, its reflectance near 633 nm missed the measured one by 4 percentage points in the median, but by 19 to 28 in copper, TiN and AuAl₂, and in an earlier test by 38 in VN."}, "notes": ["The spectrum is that of independent particles, without local fields or spin–orbit coupling. The free electrons' damping isn't calculated, but taken as 0.1 eV. The transitions between bands are smeared by 0.1 eV, and their lifetimes, which would smooth peaks and dips, are left out.", "A reflectance is a flat surface's at normal incidence, and the colour is that of its mirror reflection in daylight. They and ε are means over polarisations. The film is free-standing and has that mean ε, and the sunlight is AM1.5G. The sphere is far smaller than the wavelength, and a value for a range is a mean over photon energy.", "These are the figures of the magnetic order that is given, and can change much with that order. The plasma energy and colour can be far off if the moments are false. Its magnetic order, with its orbitals, has less symmetry than the structure, and so adds to any difference between polarisations. Domains, or warmth, would average that part out.", "The lowest plasmon is taken as the first energy at which ε₁ rises through zero with an ε₂ under 2, or under 5 if that zero is sharp. The strongest peak of energy loss can lie far higher. Over 8 eV ε₁ often grazes zero, so the plasmon can be many eV wide, and another zero could have counted. Its energy hasn't been tested against measurement."], "caution": "The crystal's structure or ground state is in some doubt; see the notes after the results.", "values": {"unscreened_plasma_energy_of_free_electrons_eV": 2.49, "polarisation_of_plasmon_and_onset": "across c", "lowest_plasmon_eV": 16.55, "interband_onset_eV": null, "reflectance_percent": {"450 nm": 56, "550 nm": 58, "633 nm": 55, "650 nm": 55}, "permittivity_at_633_nm": {"ε1": 4.4, "ε2": 26}, "interband_ε2": {"0.5 eV": 56, "0.75 eV": 47, "1 eV": 40, "1.25 eV": 33, "1.5 eV": 26, "2 eV": 26, "3 eV": 16, "5 eV": 7.1}, "colour_CIELAB": {"L*": 80, "a*": 0, "b*": 1, "C*": 1}, "sunlight_absorbed_by_an_opaque_piece_percent": 42, "daylight_through_a_10_nm_film_percent": 18, "width_of_hyperbolic_range_eV": null, "absorption_of_a_small_sphere_in_water_um2_per_um3": {"400 to 700 nm": 13, "700 to 1350 nm": 4.4}, "mean_interband_ε2_from_800_to_2500_nm": 39}, "structure": {"cell": {"a": 3.907, "c": 8.586}, "sites": [["Ti", "2a", 0, 0, 0], ["Ti", "4d", 0, 0.5, 0.25], ["Ga", "2b", 0, 0, 0.5]], "relaxed_in": "r²SCAN", "starting_structure": "a calculated one from the Open Quantum Materials Database"}, "ground_state": {"method": "r²SCAN", "program": "dft", "energy_above_hull_meV_per_atom": 5, "magnetic_order": "antiferromagnetic"}, "notes_on_the_results": {"notes": ["The free electrons' plasma energy is 2.49 eV (2.8 across c and 1.7 along c). The plasmon is given for light polarised across c, where the crystal conducts best. That polarisation's ε₁ first rises through zero at 0.47 eV, but with an ε₂ of 75 that is too damped to count as a plasmon. The lowest zero that is sharp, or has little loss, is the plasmon at 16.55 eV.", "Up to 8 eV, the mean ε₂ of the transitions between bands has a local peak of 10 at 6.5 eV. For light polarised across c, the ε₂ of the transitions between bands is already over 1 at 0.3 eV, the lowest energy that is looked at, so no onset is given. A clear window, in which it stays under 1 just above the plasmon, is looked for only where the plasmon lies under 5 eV.", "At 633 nm, depending on the polarisation, the reflectance runs from 52 to 59%, a contrast of 7 points.", "The absorption of a small sphere of it in water has no strong, clear peak between 0.5 and 5 eV, but rises to 71 μm² per μm³ by 5 eV. The sphere's plasmon needs ε₁ near −3.5 and a small ε₂.", "From 2.10 eV to 2.72 eV, ε₁ is negative for one polarisation and positive for another, and that is the widest of several such stretches. But to count as hyperbolic it has to be larger in size than ε₂ in both, and no such range is 0.05 eV wide. Within that stretch it comes nearest at 2.52 eV, where ε is 3.0 + 19i across c and −7.9 + 19i along c.", "The order of its spins splits polarisations that the structure makes alike, so its contrast between polarisations and any hyperbolic range may owe something to that order, and aren't given as values.", "The remaining notes are on the crystal's structure and ground state.", "The crystal lies 5 meV per atom above another structure of this formula, a measured one (COD 1523233) in space group P6_3/mmc.", "DFT often gives a metal weak moments that the real one lacks, so this one's may not be real.", "In its magnetic order, a distortion strains the crystal by up to 0.8% and shifts atoms by up to 0.01 Å, which is averaged out in the structure that is given."]}, "run_times": {"this_property": ["r²SCAN single point with independent-particle optics (8 atoms, 1,600 k-points, 800-point k-mesh for the optics, 120 bands, k·p interpolation between the k-points, spin-polarised): 84 s on 16 vCPUs (AMD EPYC)."]}}